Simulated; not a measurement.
{"formula": "CuGaTeSe", "space_group": "Cc", "property": "point defect", "of": {"defect": "N on Te's site"}, "method": {"name": "HSE06 supercell at one k-point, with the atoms held where r²SCAN+rVV10 left them after a search in PBEsol, and corrected for its size", "program": "VASP 6.6.1, with our DFT code for the band gap and the permittivities, and pydefect 0.10.1 for the correction"}, "notes": ["Charges from +1 to −1 were calculated, in a supercell of 48 atoms whose images lie 10.8 Å apart. There, at one mean-value k-point, away from Γ, VASP relaxed eight defect structures with PBEsol, and then, with r²SCAN+rVV10, the best at each charge that the defect held. A relaxation stops, often at its first step in the second functional, once it is predicted to gain under 4 meV more in the first or 8 meV in the second, and that gain is counted. One that runs out of steps may have up to 50 meV left. The size correction (after Kumagai and Oba) uses a static permittivity of 12.4 to 13.5 by axis.", "Only the nearest neighbours are listed, so longer bonds may be left out.", "A shallow level's depth isn't the hybrid's own, since the model takes its mass and permittivity from the study in r²SCAN.", "The remaining notes are on the crystal's structure and ground state.", "r²SCAN+rVV10 puts Cu's and Ag's filled d levels too high, so such a compound's gap is typically 0.6 to 1.1 eV too narrow, and can close."], "caution": "Some of these results are doubtful; see the notes after them.", "values": {"host_band_gap_eV": 1.36, "stable_charges": [0, -1], "transition_levels": [{"charges": "0/-1", "above_valence_band_eV": 0.04, "below_conduction_band_eV": 1.32, "kind": "shallow acceptor"}]}, "structure": {"cell": {"a": 8.189, "b": 8.187, "c": 7.026, "beta": 125.01}, "sites": [["Cu", "4a", 0, 0.138, 0], ["Ga", "4a", 0.0242, 0.3854, 0.4995], ["Te", "4a", 0.1337, 0.1195, 0.7503], ["Se", "4a", 0.1417, 0.3725, 0.2492]], "relaxed_in": "r²SCAN+rVV10", "starting_structure": "a calculated one from the Open Quantum Materials Database"}, "ground_state": {"method": "r²SCAN+rVV10", "program": "our DFT code", "energy_above_hull_meV_per_atom": 14, "magnetic_order": "none"}, "notes_on_the_results": {"notes": ["VASP then ran HSE06 on two of the defect's structures and on the perfect cell, with the atoms held. Those are the states that were stable in r²SCAN or might become so, and the hybrid hasn't tested any other charge. The valence-band top is the perfect cell's highest level, moved by r²SCAN's step from its k-point to the true top, and the gap of 1.4 eV is HSE06's by our DFT code. These values leave out spin–orbit coupling, which narrows the ground state's gap by 0.08 eV.", "As the Fermi level rises through the gap, the defect's charge goes from 0 to −1. (0/−1) is shallow: no deeper state of its hole was found, and a hydrogen-like model with a calculated band mass of 0.41 free-electron masses binds it by roughly 0.035 eV. No positive state was found to be stable in the gap.", "Counting from the valence-band top, the study from r²SCAN+rVV10's energies, in the same gap, has (0/−1) shallow, about 0.035 eV from the valence-band top by a hydrogen-like model.", "At a charge of −1, it has 2 Ga at 1.93 Å and 2 Cu at 1.97 Å, where Te had 2 Cu at 2.55 Å and 2 Ga at 2.62 Å, and lies 0.3 Å off the site, and 2 Cu atoms have moved 0.8 Å towards the defect's site.", "In HSE06 some of the charge is in a band at a charge of 0, so that state is left out.", "At a charge of −1, HSE06 leaves a force of 0.8 eV/Å, net of any in the perfect cell, on an atom, so that state might gain up to some tenths of an eV by relaxing.", "These further numbers aren't settled. A state at a charge of 0 isn't counted, since some of the charge is in a band. If it is counted, then by HSE06's own states, at 0 and −1, (0/−1) lies 0.05 eV inside the valence band. The energy of so spread a hole depends on the cell. At its one k-point, the perfect crystal's highest filled level lies 0.21 eV below the valence-band top, and the hole gains up to 0.11 eV by exchange with itself."], "on_the_method": {"known_error": "Only two deep acceptors' levels were checked, which were 0.06 and 0.13 eV deeper than measured."}}, "run_times": {"this_property": ["Our DFT code, r²SCAN single point, 2 runs (8 atoms): 7 s (60 k-points) and 16 s (200 k-points) on 4 vCPUs (AMD EPYC).", "Our DFT code, r²SCAN single point with band energies (8 atoms, 128 k-points, bands at 172 k-points): 19 s on 16 vCPUs (AMD EPYC).", "Our DFT code, r²SCAN single point with band energies (8 atoms, 128 k-points, bands at 5 k-points): 12 s on 4 vCPUs (AMD EPYC).", "Our DFT code, HSE06 single point with band energies (8 atoms, 75 k-points, bands at 2 k-points): 2.0 min on 16 vCPUs (AMD EPYC).", "Our DFT code, r²SCAN single point with band energies (8 atoms, 100 k-points, bands at 4 k-points): 14 s on 4 vCPUs (AMD EPYC).", "Our DFT code, r²SCAN DFPT Γ-point phonons, permittivity and Born charges with their ground state (8 atoms, 200 k-points, further k-points of its own for the field's response): 4.8 min on 16 vCPUs (AMD EPYC).", "pydefect, finite-size charge corrections, 8 runs: 2 to 3 s each on 4 vCPUs, summing to 18 s.", "Its runs, timed or not, include those on the perfect crystal, and the semilocal search for the defect's structures."]}}